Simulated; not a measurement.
{"formula": "K2MoO3(C2O4)·H2O", "space_group": "P2_1/c", "property": "refractive index and optical absorption", "method": {"name": "r²SCAN+U+rVV10 by independent particles, moved to HSE06's gap, without excitons, local fields, phonons or spin–orbit coupling", "program": "dft", "known_error": "In our tests on 54 crystals with direct gaps over 1.2 eV, it missed the refractive index measured below the gap by 3% on average, while Abbe numbers were about a quarter too high, and absorption near the edge was often only half the measured."}, "notes": ["The onsets share the error of HSE06's gap. In our tests on 35 oxides of early transition metals to which it gave over 4 eV, HSE06's gap was always wider than the measured one, mostly an edge of absorption, by 1.0 eV on average.", "Coordinates of k are in the reciprocal axes of the conventional cell.", "The remaining notes are on the crystal's structure and ground state.", "In our tests on oxides, the gap in r²SCAN with a U missed measured ones by 0.5 eV on average, and was about as often too wide as too narrow."], "values": {"refractive_index_at_long_wavelengths": 1.73, "electronic_permittivity": 3.0, "refractive_index_at_589_nm": 1.77, "refractive_index_at_589_nm_by_polarisation": {"at 23° from c": 1.71, "along b": 1.77, "at 27° from a": 1.83}, "birefringence_at_long_wavelengths": 0.115, "birefringence_at_589_nm": 0.121, "abbe_number": 28, "onset_of_direct_absorption_at_1_per_μm_eV": 4.53, "onset_above_band_gap_eV": 0.06, "onset_of_direct_absorption_at_10_per_μm_eV": 5.08, "direct_absorption_at_589_nm_per_μm": 0, "efficiency_of_an_ideal_solar_cell_0.5_μm_thick_by_direct_absorption_percent": 0.0}, "structure": {"cell": {"a": 8.623, "b": 12.614, "c": 7.374, "beta": 93.75}, "sites": [["K", "4e", 0.0932, 0.1106, 0.1964], ["K", "4e", 0.3658, 0.0143, 0.7237], ["Mo", "4e", 0.4361, 0.2336, 0.4321], ["H", "4e", 0.0018, 0.6215, 0.9216], ["H", "4e", 0.0758, 0.119, 0.7703], ["C", "4e", 0.2112, 0.7456, 0.5634], ["C", "4e", 0.271, 0.6321, 0.526], ["O", "4e", 0.0515, 0.0739, 0.6658], ["O", "4e", 0.0693, 0.7381, 0.0603], ["O", "4e", 0.1774, 0.5595, 0.4937], ["O", "4e", 0.2648, 0.1946, 0.9214], ["O", "4e", 0.317, 0.6853, 0.092], ["O", "4e", 0.3846, 0.1053, 0.3675], ["O", "4e", 0.4185, 0.6236, 0.5257], ["O", "4e", 0.4746, 0.2165, 0.675]], "relaxed_in": "r²SCAN+U+rVV10 (U = 2.7 eV on Mo)", "starting_structure": "a calculated one from the Materials Project"}, "ground_state": {"method": "r²SCAN+U+rVV10", "program": "dft", "energy_above_hull_meV_per_atom": 92, "magnetic_order": "none"}, "notes_on_the_results": {"notes": ["Every transition is moved up by 1.09 eV, which makes the least direct gap 4.49 eV, as in HSE06. That is also its band gap, to within 0.02 eV.", "The transition across r²SCAN+U+rVV10's least direct gap, at a point near k = (0.35, 0, 0.42), is weak: its Kane energy 2|p|²/m is 0.02 eV, as a mean over polarisations. Several states lie at each end, and the Kane energy is summed over those at one end. The first transition at that point whose mean Kane energy is 1 eV or more lies 0.68 eV higher.", "Some polarisation reaches 1 per μm at 4.51 eV, and at 4.78 eV all of them do, a spread of 0.27 eV. The first polarisation lies at 41° from a and the last at 28° from a, 69° apart. In between, the strongest absorption falls back to 1.6 per μm, at 4.69 eV.", "Up to 11 eV, the mean ε₂, smoothed by 0.1 eV, has peaks of 4.1 at 6.3 eV, 3.4 at 6.7 eV, 2.6 at 8.9 eV and 2.5 at 10.4 eV."]}, "run_times": {"this_property": ["HSE06 single point with band energies (60 atoms, 8 k-points, bands at 8 k-points): 55 s on 32 vCPUs (AMD EPYC).", "r²SCAN+U+rVV10 single point with independent-particle optics (60 atoms, 48 k-points, 24-point k-mesh for the optics, 373 bands, k·p interpolation between the k-points): 82 s on 16 vCPUs (AMD EPYC).", "r²SCAN+U+rVV10 single point with independent-particle optics (60 atoms, 48 k-points, 1 k-point for the optics, 112 empty bands): 74 s on 16 vCPUs (AMD EPYC).", "Together these used 71 vCPU-minutes."]}}